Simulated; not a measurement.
{"formula": "Mg3CrRh4", "space_group": "P4/mmm", "property": "magnetic moments under pressure", "method": {"name": "r²SCAN, from cells of slightly less and more volume with the shape and atoms relaxed, at 0 K", "program": "dft", "known_error": "In our tests of r²SCAN on three strongly magnetic metals, the net moment's fall with pressure was within 12% of the measured one in two of them, but three times too small in YFe₂, and in 29 crystals whose d ln m/d ln V was 1 or more, another meta-GGA found no magnetic order in half, and typically differed by a factor of two in the rest."}, "notes": ["The remaining notes are on the crystal's structure and ground state.", "r²SCAN puts the magnetic metals Cr, Fe and Co too low in energy beside many of their compounds, so one that has been made can seem unstable, most of all where that element is among its competing phases.", "r²SCAN can give a metal moments that are too large, or that the real one lacks, and can choose the wrong order."], "structure": {"cell": {"a": 3.058, "c": 12.35}, "sites": [["Mg", "1a", 0, 0, 0], ["Mg", "2g", 0, 0, 0.2498], ["Cr", "1b", 0, 0, 0.5], ["Rh", "2h", 0.5, 0.5, 0.1264], ["Rh", "2h", 0.5, 0.5, 0.3836]], "relaxed_in": "r²SCAN", "starting_structure": "a calculated one from the Alexandria database"}, "values": {"log_moment_slope_with_log_volume": 0.85, "hydrostatic_bulk_modulus_GPa": 140}, "ground_state": {"method": "r²SCAN", "program": "dft", "energy_above_hull_meV_per_atom": 19, "magnetic_order": "antiferromagnetic"}, "notes_on_the_results": {"notes": ["With 2% less and more volume (steps of 0.02 in ln V), and the shape and atoms relaxed, in the same magnetic order, the pressure changes by +2.94 and −2.67 GPa, which is a bulk modulus of 140 GPa. Each 1% of volume changes a by 0.32% and c by 0.36%.", "The integral of the spin density's size, which is 0.41 μB per atom, changes by −1.69% when squeezed and by +1.70% when stretched, so d ln m/d ln V is 0.85.", "The remaining notes are on the crystal's structure and ground state.", "The crystal lies 19 meV per atom above another structure of this formula, one from our own calculations in space group P4/mmm too but with its atoms arranged differently."]}, "run_times": {"this_property": ["r²SCAN relaxation in a fixed cell, 6 runs (16 atoms, 390 k-points, spin-polarised): from 31 s (1 step) to 48 s (4 steps) on 16 vCPUs (AMD EPYC), summing to 4.0 min."]}}